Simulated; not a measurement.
{"formula": "CaLaNi2", "space_group": "Amm2", "property": "Bader charges", "method": {"name": "r²SCAN, with Bader's analysis of the density", "program": "our DFT code", "known_error": "In our tests on over 100 crystals, our DFT code's and VASP's mean charges of an element differed by 0.01 e in the median, and by about 0.3 e at most, in perchlorates, where our DFT code's match a calculation with all the electrons."}, "notes": ["A Bader charge is not an oxidation state: in a salt it's usually smaller, and in an alloy it also counts how the atoms share the space.", "Our own script averages the atoms' charges, and gives any maximum of the density on a bond between two like atoms of a non-metal or metalloid to those atoms.", "Electrons between the atoms, as in an electride, count as an atom's unless the density has a maximum there."], "values": {"mean_charges_e": {"Ca": 1.27, "La": 1.14, "Ni": -1.21}, "mean_basin_volumes_Å3": {"Ca": 15.1, "La": 25.6, "Ni": 24.3}}, "structure": {"cell": {"a": 4.117, "b": 4.014, "c": 10.804}, "sites": [["Ca", "2a", 0, 0, 0], ["La", "2b", 0.5, 0, 0.2775], ["Ni", "2a", 0, 0, 0.7031], ["Ni", "2b", 0.5, 0, 0.5854]], "relaxed_in": "r²SCAN", "starting_structure": "a calculated one, made by putting other elements into a structure from the Materials Project or the Crystallography Open Database and relaxing it with the learned potential PET-OMat"}, "ground_state": {"method": "r²SCAN", "program": "our DFT code", "energy_above_hull_meV_per_atom": 40, "magnetic_order": "none"}, "run_times": {"this_property": ["Our DFT code, r²SCAN single point with Bader charges (4 atoms, 2,352 k-points): 58 s on 4 vCPUs (AMD EPYC)."]}}